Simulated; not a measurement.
{"formula": "Cs3AgSe2", "space_group": "R-3c", "property": "orbital make-up of the electronic states", "method": {"name": "r²SCAN+rVV10, with Löwdin's projections of the states", "program": "our DFT code", "known_error": "In our tests on 61 crystals, our DFT code and VASP agreed within 0.05 eV on a centre and 1 point on a share nine times in ten, but another choice of orbitals often changes a share by 10 to 60% of itself, and typically moves a centre by 0.1 eV, or by 0.3 for an early metal's d and 0.7 for a metal's p."}, "notes": ["Our DFT code projects the states on free atoms' orbitals, made orthogonal by Löwdin's method, and our own script averages over energy, so counts and shares are approximate.", "A shell's centre is the mean energy of the middle 80% of its filled states, over all its element's atoms, and its marks are the means around their 10% and 90% points. Its count includes its share of the bonds, so a formally empty shell has one too.", "Energies are from the valence-band top, and states are counted down to −12 eV, or −17 for Cs 5p and Se 4p. A shell may have gaps between its marks, so its centre is a mean and needn't be a level. Weight in a distant band can pull a mark far out, and the centre too.", "The shares of the highest filled and the lowest empty state are means over any states that are degenerate with them. Those within 0.3 eV can differ, since a flatter band nearby can outweigh that state.", "The empty d shell of Cs isn't projected on, so the other atoms' shares take in part of that weight.", "These states are calculated without spin–orbit coupling, which would split Cs 5p and Se 4p.", "The remaining notes are on the crystal's structure and ground state.", "r²SCAN+rVV10 puts Cu's and Ag's filled d levels too high, so such a compound's gap is typically 0.6 to 1.1 eV too narrow, and can close."], "caution": "Some of these results are doubtful; see the notes after them.", "values": {"filled_shells": {"Cs 5p": {"electrons_per_atom": 6.0, "centre_eV": -8.39, "lower_mark_eV": -8.6, "upper_mark_eV": -8.2}, "Ag 4d": {"electrons_per_atom": 9.8, "centre_eV": -3.43, "lower_mark_eV": -4.0, "upper_mark_eV": -2.5}, "Se 4p": {"electrons_per_atom": 5.2, "centre_eV": -0.8, "lower_mark_eV": -2.7, "upper_mark_eV": -0.2}}, "shares_within_0.3_eV_of_the_valence_band_top_percent": {"Se 4p": 85, "Ag 4d": 9, "the rest": 7}, "shares_within_0.3_eV_of_the_conduction_band_bottom_percent": {"Se 4p": 12, "Ag 4d": 5, "the rest": 83}, "shares_of_the_highest_filled_state_percent": {"Se 4p": 86, "Ag 4d": 8, "the rest": 6}, "shares_of_the_lowest_empty_state_percent": {"Se 4p": 10, "Ag 4d": 5, "the rest": 85}}, "structure": {"cell": {"a": 9.68, "c": 19.349}, "sites": [["Cs", "18e", 0.2811, 0, 0.25], ["Ag", "6b", 0, 0, 0], ["Se", "12c", 0, 0, 0.1266]], "relaxed_in": "r²SCAN+rVV10", "starting_structure": "a calculated one, made by putting other elements into a structure from the Materials Project or the Crystallography Open Database and relaxing it with the learned potential PET-OMat"}, "ground_state": {"method": "r²SCAN+rVV10", "program": "our DFT code", "energy_above_hull_meV_per_atom": 0, "magnetic_order": "none"}, "notes_on_the_results": {"notes": ["The highest energy at which Cs 5p holds most of the states is −8.07 eV, and the next band begins 3.95 eV above that.", "The rest of the states lies in shells that aren't named, such as most elements' outer s, or in no orbital, as between the atoms. At the conduction-band bottom it is so large that the named shells are a poor description. Most metals' empty p shells aren't projected on, so their neighbours' counts and shares take in part of that weight."]}, "run_times": {"this_property": ["Our DFT code, r²SCAN+rVV10 single point with density of states (12 atoms, 4×4×4 k-mesh, 8×8×8 k-mesh for the density of states): 43 s on 16 vCPUs (Intel Xeon)."]}}